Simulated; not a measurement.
{"series": "XPS lines: 2 H at the O vacancy of amorphous InGaZn₄O₇ in a stack of amorphous HfO₂ on amorphous InGaZn₄O₇, by its depth at interface 1, amorphous InGaZn₄O₇ under amorphous HfO₂", "what_changes": "its depth, and with it the local bonds and strain, which differ from site to site. The atom with the hole differs too, as each member says", "about": "These values are gathered from the members' own records, and the series may have further members that aren't given here. A pair of members is compared in the methods that have both. The methods disagree on it if two put it in opposite orders, each by more than any stated margin, and it's otherwise too close to tell if one is within that margin. Signs are counted likewise. A percentage is null where the mean size is within the margin. Agreement between methods doesn't show that they're right.", "quantities": [{"quantity": "the change that the defect makes in an atom's O 1s binding energy, in eV, with the defect in charge +4", "methods_and_checks": ["XPS binding energies by ΔSCF in VASP 6.6.1, with plane waves to 420 eV and PAW potentials, in the screened hybrid HSE06, the meta-GGA r²SCAN and the GGA PBEsol, each self-consistent. A binding energy is the total energy with one core electron taken from one atom, less the ground state's, with the atoms held. The valence electrons relax about the hole. The hole is spherical and has no spin, and the other core electrons are frozen, so there are no multiplets, spin–orbit splittings, satellites or widths. The structures were relaxed beforehand in our DFT code's HSE06. The runs have the one k-point (¼, ¼, ¼). The electron leaves the cell, and the hole's periodic images are removed by this study's own solution of Komsa and Pasquarello's model, with the layers' calculated optical permittivities. That leaves a lone hole at its nearest interface, with the thick layer on each side going on for ever, and with any layer of under 8.5 Å between them as it is. No layer has free carriers. The defect has the lowest form that a search found near its site, from starts that were built by rule or proposed by learned potentials. It's named as it was built, and its bonds show what it became. Only a few of the added and near atoms have a hole. Most near ones were picked for a bond to an added atom or for the largest change of their potential in our DFT code, so they aren't typical. Each charge has the spin that a search for lower electronic states found in our DFT code, and keeps it with the hole. Of the charges that stayed at the defect, those given are up to three that HSE06 has lowest as the Fermi level crosses the upper half of the gap of amorphous InGaZn₄O₇, with the one at its top, and the neutral one of a bare O vacancy. None under −4 was tried, and those over +4 only for some impurities and added protons. The defect's own images are removed by that model too, with static permittivities, and its cell is lined up with the clean stack at the far atoms. Each binding energy is calculated as a difference from the same line in a gas, and put on an absolute scale by the measured O 1s at 539.9 eV in H₂O (as given in Huang, J. Chem. Theory Comput., 20, 7990, 2024). A shift uses no measured value. The valence edge of amorphous InGaZn₄O₇ is its bulk's, at the layer's middle in the clean stack, in each functional's own bands, and a crystal's includes spin–orbit coupling. Its distance from this cell's last filled level is our DFT code's, with r²SCAN's for PBEsol. A measurement from the Fermi level is higher by that level's height over the edge. Against measurements, this study's HSE06 values (r²SCAN's at metals) were off on average by 0.32 eV (28.4%) in 55 shifts of atoms at interfaces or defects (with the right sign in 50 of the 51 of 0.3 eV or more), 0.33 eV (12.1%) in 16 shifts between layers (with the right sign in 16 of the 16 of 0.3 eV or more) and 0.42 eV (42% of a typical shift of 1 eV) in 38 lines counted from another element's or from a metal's Fermi level. Our marks are 25% with nine right signs in ten for each of the first two groups, and 0.5 eV for the third. By those, the first misses. Without GeO₂'s values, whose miss led us to change Ge's PAW file, the first group was 0.29 eV (26.6%) off, and the first misses. 49 more measured values have no calculated one. A measured peak's assignment to a bonding is itself often inferred, and some were measured on another shell, as Ga's and Ge's 3d. Of the shifts in the first two groups, O's 12 were 0.50 eV (32.1%) off. As a test of the frozen core, HSE06's shifts between gas molecules were set against all-electron ΔSCF in PySCF: O 1s was, on average over 15 shifts, 0.02 eV (1%) off. Each value is one atom's, in one small model, and atoms of one bonding differ by a few tenths of an eV in a glass. The core is frozen but for the hole."], "members": [{"member": "a vacancy of O, with 2 H (built at O142), 1.2 Å into the amorphous InGaZn₄O₇ from interface 1: O116, bonded to the added H, with bonds to two Zn, one H and one Hf", "note": "With the defect in charge +4, the passivant has left the vacancy's neighbours, and bonds only to O116 and O104; 36 bonds beyond the defect's own atoms have formed or broken, so the changes include a rearrangement of the stack."}, {"member": "a vacancy of O, with 2 H (built at O142), 1.2 Å into the amorphous InGaZn₄O₇ from interface 1: O217, 4.1 Å from the defect's centre, with bonds to two Hf and one Zn", "note": "With the defect in charge +4, the passivant has left the vacancy's neighbours, and bonds only to O116 and O104; 36 bonds beyond the defect's own atoms have formed or broken, so the changes include a rearrangement of the stack.", "PBEsol": 0.6}, {"member": "a vacancy of O, with 2 H (built at O92), 2.0 Å into the amorphous InGaZn₄O₇ from interface 1: O137, bonded to the added H, with bonds to two Zn, one H and one In", "note": "With the defect in charge +4, the passivant has left the vacancy's neighbours, and bonds only to O217 and O137; 18 bonds beyond the defect's own atoms have formed or broken, so the changes include a rearrangement of the stack."}, {"member": "a vacancy of O, with 2 H (built at O92), 2.0 Å into the amorphous InGaZn₄O₇ from interface 1: O217, bonded to the added H, with bonds to one H, one Hf and one Zn", "note": "With the defect in charge +4, the passivant has left the vacancy's neighbours, and bonds only to O217 and O137; 18 bonds beyond the defect's own atoms have formed or broken, so the changes include a rearrangement of the stack."}]}]}